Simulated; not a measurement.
{"material": "amorphous Ta₀.₉Sr₀.₁O₁.₇₁N₀.₄₃ on InP", "family": "amorphous insulators on silicon, germanium and other cubic channels", "design": {"channel": "InP", "host": "Ta", "guest": "Sr", "share": 0.1, "nitrogen": 0.2}, "what": "one periodic stack of amorphous Ta₀.₉Sr₀.₁O₁.₇₁N₀.₄₃ and InP(001), with two interfaces", "formula": "In48Sr4Ta39N21O82P40", "method": "A stack is periodic, with two abrupt interfaces on InP(001), and has no native oxide, interlayer, hydrogen or fixed charge. Both of the channel's faces end in In. The insulator has just enough extra anions to take the electrons of the faces' cut bonds. The insulator was melted and quenched between the faces by the learned potential PET-MAD, with every mass set to 25 u, under restraints that keep the channel whole, its back bonds free of anions, the anions apart and the film unpolarised. Then r²SCAN relaxed it for up to about eight steps at one k-point, with the channel's inner planes held, and lined up the two sides by the potentials at their atoms. The insulator's edges are medians over 6 cells of the glass alone, which PET-MAD quenched and r²SCAN relaxed. They are from PBE0 with 1/ε∞ of exact exchange, in one snapshot of PET-MAD's zero-point and 300 K vibrations. The channel's edges are HSE06's at r²SCAN's lattice, with the valence edge raised as spin–orbit coupling raises r²SCAN's. The code is our DFT code, but for the channel's lattice and spin–orbit shift and the glass's ε∞, which are VASP's.", "check_against_measurements": {"summary": "This method failed its check, against internal photoemission from one group on 12 channels and photoemission from seven groups on silicon. Between channels, a change in the insulator's conduction edge over the channel's valence edge was 0.68 eV off (root mean square), where 0.5 was allowed and predicting no change gives 0.70. A change of insulator was 0.69 eV off for electrons, against 0.64, and 0.87 for holes, against 0.92. Without silica, both were about twice as far off as predicting no change. Against internal photoemission, the conduction edges of insulators other than silica lay 0.5 eV too low on silicon, on average, and 0.5 eV too high on germanium. Barriers for holes were 0.7 eV too high on average, and Al₂O₃'s and HfO₂'s on silicon 0.9 to 2.3 eV too high. Nine of the alloy channels weren't compared, SiGe among them. The channel's gap, which the barrier for electrons subtracts, is unchecked, as are the density, the permittivity and the bonds.", "properties": {}}, "caveats": ["The potential feels no long-range field, and it sets where the ions near the interface end up, and so the interface's dipole. Melting eight pairs again in r²SCAN moved their mean barriers by up to 0.7 eV, and the standard errors leave that out.", "A stack has a gap if r²SCAN gives it over 0.3 eV at its one k-point. The others are averaged in, and the mean is unsound if they are the majority.", "By our own rule, a cell is partly crystallised if its cations' strongest Bragg peak is over half a perfect crystal's. Glassy ones have 0.15 to 0.4 of it, and some lie between.", "The hybrid's gaps of these glasses can miss those of real films by about 2 eV either way. Silica's is 9.9 eV against a measured 8.9 (Afanas'ev and Stesmans, 2000)."], "this_stack": {"electron_barrier_ev": 1.519, "hole_barrier_ev": 1.506, "r2scan_gap_at_one_k_point_ev": 1.404}, "mean_of_all_stacks": {"electron_barrier_ev": 1.548, "hole_barrier_ev": 1.48, "percent_with_a_gap": 100.0}, "partly_crystallised": false, "strongest_bragg_peak_of_the_cations": 0.231, "mean_atom_of_the_channel_faces": {"bonds_to_insulator_anions": 2.25, "bonds_to_insulator_cations": 0.188, "bonds_along_the_face": 0.0, "share_with_under_four_bonds": 0.062}, "largest_force_left_ev_angstrom": 0.057, "quench_ps": 13.8, "structure_from_learned_potential": {"lattice_angstrom": [[11.81, 0.0, 0.0], [0.0, 11.81, 0.0], [0.0, 0.0, 32.896]], "sites_fractional": [["In", 0.0623, 0.028, 0.4515], ["In", 0.2364, 0.2784, 0.453], ["In", 0.9931, 0.5123, 0.4459], ["In", 0.2213, 0.704, 0.4634], ["In", 0.4744, 0.9892, 0.4505], ["In", 0.8096, 0.2665, 0.4528], ["In", 0.5174, 0.4907, 0.4602], ["In", 0.7267, 0.7522, 0.4389], ["P", 0.1232, 0.3908, 0.4014], ["P", 0.3618, 0.1317, 0.4074], ["P", 0.1448, 0.8654, 0.4097], ["P", 0.3824, 0.6215, 0.4118], ["P", 0.6415, 0.3667, 0.4126], ["P", 0.9035, 0.1239, 0.4049], ["P", 0.6134, 0.8922, 0.4005], ["P", 0.8694, 0.6335, 0.4013], ["In", 0.0069, 0.2564, 0.3579], ["In", 0.2523, 0.0, 0.3601], ["In", 0.0076, 0.7594, 0.3605], ["In", 0.2615, 0.5079, 0.3604], ["In", 0.5016, 0.2485, 0.3634], ["In", 0.76, 0.0097, 0.3599], ["In", 0.4923, 0.7469, 0.3605], ["In", 0.7452, 0.4956, 0.3602], ["P", 0.125, 0.125, 0.3141], ["P", 0.375, 0.375, 0.3141], ["P", 0.125, 0.625, 0.3141], ["P", 0.375, 0.875, 0.3141], ["P", 0.625, 0.125, 0.3141], ["P", 0.875, 0.375, 0.3141], ["P", 0.625, 0.625, 0.3141], ["P", 0.875, 0.875, 0.3141], ["In", 0.0, 0.0, 0.2692], ["In", 0.25, 0.25, 0.2692], ["In", 0.0, 0.5, 0.2692], ["In", 0.25, 0.75, 0.2692], ["In", 0.5, 0.0, 0.2692], ["In", 0.75, 0.25, 0.2692], ["In", 0.5, 0.5, 0.2692], ["In", 0.75, 0.75, 0.2692], ["P", 0.125, 0.375, 0.2244], ["P", 0.375, 0.125, 0.2244], ["P", 0.125, 0.875, 0.2244], ["P", 0.375, 0.625, 0.2244], ["P", 0.625, 0.375, 0.2244], ["P", 0.875, 0.125, 0.2244], ["P", 0.625, 0.875, 0.2244], ["P", 0.875, 0.625, 0.2244], ["In", 0.0, 0.25, 0.1795], ["In", 0.25, 0.0, 0.1795], ["In", 0.0, 0.75, 0.1795], ["In", 0.25, 0.5, 0.1795], ["In", 0.5, 0.25, 0.1795], ["In", 0.75, 0.0, 0.1795], ["In", 0.5, 0.75, 0.1795], ["In", 0.75, 0.5, 0.1795], ["P", 0.125, 0.125, 0.1346], ["P", 0.375, 0.375, 0.1346], ["P", 0.125, 0.625, 0.1346], ["P", 0.375, 0.875, 0.1346], ["P", 0.625, 0.125, 0.1346], ["P", 0.875, 0.375, 0.1346], ["P", 0.625, 0.625, 0.1346], ["P", 0.875, 0.875, 0.1346], ["In", 0.9984, 0.9986, 0.0911], ["In", 0.2488, 0.2512, 0.0919], ["In", 0.9929, 0.5075, 0.0927], ["In", 0.2566, 0.7492, 0.0887], ["In", 0.4963, 0.0014, 0.0874], ["In", 0.7431, 0.2543, 0.0902], ["In", 0.5037, 0.4967, 0.0897], ["In", 0.7403, 0.7618, 0.0869], ["P", 0.1199, 0.3818, 0.0532], ["P", 0.3678, 0.1302, 0.0459], ["P", 0.1312, 0.8871, 0.0452], ["P", 0.3833, 0.6196, 0.0447], ["P", 0.6143, 0.3674, 0.0399], ["P", 0.8703, 0.1263, 0.0487], ["P", 0.6132, 0.8801, 0.0351], ["P", 0.8754, 0.6348, 0.0444], ["In", 0.998, 0.2559, 0.0098], ["In", 0.2133, 0.0482, 0.9983], ["In", 0.0528, 0.7175, 0.0103], ["In", 0.2572, 0.4815, 0.0068], ["In", 0.4592, 0.2618, 0.9929], ["In", 0.7388, 0.031, 0.9983], ["In", 0.4789, 0.7434, 0.9889], ["In", 0.763, 0.487, 0.0059], ["O", 0.1071, 0.0339, 0.5576], ["O", 0.537, 0.1237, 0.9621], ["O", 0.1181, 0.161, 0.8963], ["N", 0.9807, 0.6069, 0.9042], ["N", 0.2174, 0.7317, 0.9003], ["Ta", 0.4941, 0.4172, 0.7091], ["O", 0.7021, 0.7861, 0.5841], ["O", 0.3402, 0.1158, 0.8041], ["N", 0.3187, 0.0453, 0.5522], ["O", 0.5367, 0.7021, 0.5449], ["O", 0.7841, 0.9413, 0.646], ["Ta", 0.0189, 0.3674, 0.5309], ["N", 0.5491, 0.813, 0.7049], ["Ta", 0.8069, 0.9924, 0.5113], ["O", 0.0624, 0.8, 0.5693], ["O", 0.5789, 0.1226, 0.7899], ["Ta", 0.3538, 0.5828, 0.7808], ["N", 0.7278, 0.8484, 0.4986], ["O", 0.2419, 0.8168, 0.7012], ["Ta", 0.1452, 0.5936, 0.9191], ["O", 0.6151, 0.1947, 0.8696], ["O", 0.7026, 0.9991, 0.7407], ["N", 0.7677, 0.783, 0.7122], ["Ta", 0.7324, 0.2308, 0.9072], ["Ta", 0.8084, 0.9486, 0.906], ["N", 0.8449, 0.6478, 0.5426], ["O", 0.338, 0.7089, 0.8211], ["O", 0.4986, 0.454, 0.5238], ["O", 0.9008, 0.3847, 0.9801], ["O", 0.6382, 0.1107, 0.6804], ["O", 0.5247, 0.2503, 0.7209], ["O", 0.7759, 0.5292, 0.9417], ["O", 0.3907, 0.0934, 0.6651], ["Ta", 0.9387, 0.7308, 0.8688], ["O", 0.2993, 0.2842, 0.8848], ["Sr", 0.3834, 0.8345, 0.651], ["O", 0.6548, 0.6256, 0.4797], ["Ta", 0.6788, 0.9109, 0.6925], ["O", 0.3548, 0.398, 0.4702], ["O", 0.2485, 0.5004, 0.8926], ["O", 0.2994, 0.801, 0.9841], ["Ta", 0.1969, 0.1828, 0.5474], ["Ta", 0.6577, 0.1537, 0.7396], ["O", 0.8529, 0.3786, 0.5583], ["O", 0.3621, 0.2548, 0.5412], ["N", 0.1311, 0.1912, 0.9757], ["O", 0.9504, 0.9636, 0.4948], ["O", 0.6331, 0.3513, 0.6648], ["Ta", 0.3424, 0.4455, 0.5286], ["Sr", 0.1463, 0.395, 0.7368], ["N", 0.3171, 0.3485, 0.968], ["O", 0.2704, 0.4627, 0.8114], ["O", 0.0712, 0.7549, 0.8343], ["O", 0.457, 0.3136, 0.8285], ["Ta", 0.8445, 0.5128, 0.5824], ["Ta", 0.6166, 0.6785, 0.721], ["N", 0.2097, 0.2098, 0.609], ["O", 0.2067, 0.6405, 0.7591], ["N", 0.1459, 0.6015, 0.9764], ["Ta", 0.1596, 0.7874, 0.7437], ["O", 0.4651, 0.4681, 0.8982], ["O", 0.5649, 0.6122, 0.957], ["N", 0.5495, 0.5563, 0.6823], ["O", 0.5207, 0.1881, 0.6013], ["O", 0.5835, 0.4383, 0.7573], ["Ta", 0.355, 0.4169, 0.8588], ["O", 0.4517, 0.0502, 0.8735], ["O", 0.4541, 0.85, 0.9317], ["Ta", 0.8989, 0.6826, 0.7049], ["O", 0.0797, 0.4029, 0.9293], ["Ta", 0.3924, 0.7542, 0.5279], ["Ta", 0.0082, 0.6756, 0.5386], ["Ta", 0.201, 0.106, 0.6631], ["Ta", 0.1032, 0.0138, 0.8801], ["Sr", 0.933, 0.2177, 0.8137], ["O", 0.2221, 0.6762, 0.6265], ["O", 0.0061, 0.7917, 0.7293], ["O", 0.0244, 0.2253, 0.5525], ["Sr", 0.9757, 0.9718, 0.6147], ["O", 0.2323, 0.832, 0.5155], ["O", 0.4381, 0.8406, 0.4829], ["N", 0.1799, 0.3542, 0.5211], ["N", 0.0632, 0.6395, 0.486], ["O", 0.358, 0.4624, 0.7353], ["O", 0.7555, 0.5834, 0.6947], ["Ta", 0.6778, 0.9329, 0.5987], ["O", 0.9832, 0.6699, 0.6558], ["O", 0.8808, 0.6447, 0.8266], ["O", 0.3592, 0.8265, 0.5786], ["O", 0.2045, 0.8882, 0.7869], ["N", 0.2454, 0.9379, 0.8712], ["O", 0.3382, 0.0231, 0.9487], ["N", 0.9384, 0.3688, 0.4802], ["Ta", 0.2159, 0.918, 0.5661], ["Ta", 0.2585, 0.3497, 0.635], ["Ta", 0.4926, 0.0095, 0.9257], ["O", 0.3087, 0.4356, 0.5884], ["O", 0.8513, 0.9408, 0.9591], ["O", 0.0776, 0.0454, 0.8237], ["Ta", 0.2733, 0.8645, 0.9338], ["O", 0.7616, 0.1653, 0.9569], ["O", 0.5773, 0.0031, 0.5623], ["Ta", 0.2233, 0.7972, 0.8428], ["O", 0.766, 0.4322, 0.8031], ["O", 0.5725, 0.9266, 0.641], ["N", 0.15, 0.4564, 0.657], ["O", 0.6594, 0.5463, 0.8639], ["Ta", 0.6092, 0.5082, 0.9168], ["O", 0.6505, 0.9636, 0.9165], ["O", 0.1357, 0.9446, 0.9421], ["O", 0.851, 0.474, 0.6384], ["O", 0.8267, 0.0936, 0.8811], ["O", 0.9734, 0.9048, 0.8848], ["O", 0.2226, 0.2545, 0.6866], ["O", 0.797, 0.7931, 0.8852], ["O", 0.4684, 0.5278, 0.8218], ["O", 0.7607, 0.128, 0.4901], ["N", 0.9411, 0.5626, 0.7407], ["Ta", 0.6909, 0.7135, 0.528], ["O", 0.6392, 0.3547, 0.9319], ["Ta", 0.4842, 0.1612, 0.8318], ["N", 0.3181, 0.6107, 0.5167], ["Ta", 0.1943, 0.2862, 0.9336], ["O", 0.6786, 0.6479, 0.7791], ["Ta", 0.6865, 0.4932, 0.652], ["O", 0.215, 0.0493, 0.7248], ["O", 0.0509, 0.0911, 0.6655], ["O", 0.6829, 0.5382, 0.5964], ["O", 0.4143, 0.3395, 0.6608], ["N", 0.0273, 0.5356, 0.573], ["Ta", 0.9125, 0.446, 0.9256], ["Ta", 0.6271, 0.5212, 0.8052], ["O", 0.473, 0.6514, 0.7542], ["Ta", 0.4587, 0.1217, 0.548], ["O", 0.2123, 0.9598, 0.6255], ["Ta", 0.1993, 0.0809, 0.7796], ["O", 0.1665, 0.1381, 0.4856], ["O", 0.5066, 0.1085, 0.4949], ["O", 0.7844, 0.2223, 0.7562], ["O", 0.8127, 0.0039, 0.5685], ["Ta", 0.5079, 0.1901, 0.6575], ["N", 0.8531, 0.337, 0.8914], ["O", 0.0081, 0.4123, 0.8056], ["Ta", 0.1034, 0.5855, 0.6279], ["Ta", 0.901, 0.5146, 0.7926], ["O", 0.1241, 0.2145, 0.7751]]}, "structure_after_r2scan": {"lattice_angstrom": [[11.81, 0.0, 0.0], [0.0, 11.81, 0.0], [0.0, 0.0, 32.896]], "sites_fractional": [["In", 0.0552, 0.0231, 0.4501], ["In", 0.2352, 0.27, 0.4519], ["In", 0.9907, 0.5041, 0.4439], ["In", 0.2154, 0.6997, 0.4614], ["In", 0.4698, 0.9781, 0.4494], ["In", 0.8029, 0.2599, 0.4516], ["In", 0.5098, 0.4876, 0.4588], ["In", 0.7231, 0.746, 0.4367], ["P", 0.1246, 0.386, 0.4005], ["P", 0.361, 0.1264, 0.4069], ["P", 0.1405, 0.8623, 0.4087], ["P", 0.3785, 0.6199, 0.411], ["P", 0.6371, 0.3638, 0.4116], ["P", 0.9009, 0.1213, 0.4036], ["P", 0.6116, 0.8888, 0.3991], ["P", 0.8679, 0.6293, 0.4001], ["In", 0.0054, 0.2549, 0.3576], ["In", 0.2496, 0.9973, 0.36], ["In", 0.0051, 0.757, 0.3601], ["In", 0.2606, 0.5064, 0.3601], ["In", 0.4997, 0.2458, 0.3636], ["In", 0.7583, 0.0076, 0.3597], ["In", 0.4895, 0.7441, 0.3603], ["In", 0.7425, 0.4925, 0.36], ["P", 0.125, 0.125, 0.3141], ["P", 0.375, 0.375, 0.3141], ["P", 0.125, 0.625, 0.3141], ["P", 0.375, 0.875, 0.3141], ["P", 0.625, 0.125, 0.3141], ["P", 0.875, 0.375, 0.3141], ["P", 0.625, 0.625, 0.3141], ["P", 0.875, 0.875, 0.3141], ["In", 0.0, 0.0, 0.2692], ["In", 0.25, 0.25, 0.2692], ["In", 0.0, 0.5, 0.2692], ["In", 0.25, 0.75, 0.2692], ["In", 0.5, 0.0, 0.2692], ["In", 0.75, 0.25, 0.2692], ["In", 0.5, 0.5, 0.2692], ["In", 0.75, 0.75, 0.2692], ["P", 0.125, 0.375, 0.2244], ["P", 0.375, 0.125, 0.2244], ["P", 0.125, 0.875, 0.2244], ["P", 0.375, 0.625, 0.2244], ["P", 0.625, 0.375, 0.2244], ["P", 0.875, 0.125, 0.2244], ["P", 0.625, 0.875, 0.2244], ["P", 0.875, 0.625, 0.2244], ["In", 0.0, 0.25, 0.1795], ["In", 0.25, 0.0, 0.1795], ["In", 0.0, 0.75, 0.1795], ["In", 0.25, 0.5, 0.1795], ["In", 0.5, 0.25, 0.1795], ["In", 0.75, 0.0, 0.1795], ["In", 0.5, 0.75, 0.1795], ["In", 0.75, 0.5, 0.1795], ["P", 0.125, 0.125, 0.1346], ["P", 0.375, 0.375, 0.1346], ["P", 0.125, 0.625, 0.1346], ["P", 0.375, 0.875, 0.1346], ["P", 0.625, 0.125, 0.1346], ["P", 0.875, 0.375, 0.1346], ["P", 0.625, 0.625, 0.1346], ["P", 0.875, 0.875, 0.1346], ["In", 0.0016, 0.996, 0.0911], ["In", 0.2521, 0.2483, 0.0912], ["In", 0.9933, 0.5067, 0.0921], ["In", 0.2566, 0.7482, 0.0884], ["In", 0.4972, 0.0006, 0.0864], ["In", 0.7443, 0.2524, 0.0894], ["In", 0.5044, 0.4954, 0.089], ["In", 0.7416, 0.7588, 0.0867], ["P", 0.1213, 0.3793, 0.0526], ["P", 0.3704, 0.1299, 0.043], ["P", 0.1311, 0.8837, 0.0434], ["P", 0.3815, 0.6171, 0.0433], ["P", 0.6127, 0.3636, 0.0383], ["P", 0.8762, 0.1248, 0.0482], ["P", 0.6125, 0.8755, 0.0337], ["P", 0.8755, 0.6315, 0.0424], ["In", 0.0037, 0.2534, 0.008], ["In", 0.2152, 0.0432, 0.9963], ["In", 0.0522, 0.714, 0.0073], ["In", 0.2556, 0.4776, 0.0046], ["In", 0.4595, 0.2627, 0.9879], ["In", 0.7516, 0.0172, 0.9998], ["In", 0.4765, 0.7375, 0.9867], ["In", 0.7625, 0.4824, 0.0045], ["O", 0.1005, 0.0229, 0.5547], ["O", 0.5237, 0.1322, 0.9503], ["O", 0.1188, 0.1515, 0.8931], ["N", 0.9729, 0.5921, 0.9001], ["N", 0.2058, 0.7164, 0.8976], ["Ta", 0.4852, 0.4008, 0.708], ["O", 0.6979, 0.7749, 0.5809], ["O", 0.3286, 0.1061, 0.8023], ["N", 0.313, 0.0325, 0.5499], ["O", 0.5303, 0.6919, 0.5425], ["O", 0.7748, 0.9291, 0.6441], ["Ta", 0.0126, 0.3577, 0.5288], ["N", 0.5404, 0.7942, 0.702], ["Ta", 0.7973, 0.9852, 0.5096], ["O", 0.0496, 0.7874, 0.5666], ["O", 0.5647, 0.105, 0.7884], ["Ta", 0.3435, 0.5685, 0.7784], ["N", 0.723, 0.8388, 0.4959], ["O", 0.2251, 0.8035, 0.6982], ["Ta", 0.1356, 0.5765, 0.9164], ["O", 0.6063, 0.1844, 0.867], ["O", 0.6887, 0.978, 0.7392], ["N", 0.7576, 0.7655, 0.7078], ["Ta", 0.7163, 0.2171, 0.908], ["Ta", 0.8018, 0.9351, 0.9053], ["N", 0.8345, 0.6311, 0.5382], ["O", 0.3274, 0.6954, 0.8178], ["O", 0.494, 0.444, 0.5224], ["O", 0.8967, 0.3764, 0.9785], ["O", 0.6264, 0.0901, 0.6791], ["O", 0.517, 0.2335, 0.719], ["O", 0.7688, 0.5177, 0.9397], ["O", 0.3801, 0.0775, 0.6636], ["Ta", 0.9329, 0.7207, 0.8661], ["O", 0.3059, 0.2671, 0.8831], ["Sr", 0.3717, 0.8104, 0.6492], ["O", 0.6443, 0.6199, 0.4758], ["Ta", 0.6672, 0.8948, 0.6897], ["O", 0.3511, 0.3917, 0.4687], ["O", 0.2369, 0.4778, 0.8901], ["O", 0.289, 0.7814, 0.9811], ["Ta", 0.1892, 0.1721, 0.5458], ["Ta", 0.6474, 0.1336, 0.7387], ["O", 0.8389, 0.3642, 0.5526], ["O", 0.3534, 0.2429, 0.5377], ["N", 0.1319, 0.1841, 0.9718], ["O", 0.9396, 0.9583, 0.4917], ["O", 0.6263, 0.3316, 0.6628], ["Ta", 0.3383, 0.4355, 0.5276], ["Sr", 0.1337, 0.3793, 0.7357], ["N", 0.3138, 0.3471, 0.964], ["O", 0.2637, 0.4482, 0.8093], ["O", 0.0623, 0.7458, 0.8295], ["O", 0.4512, 0.3023, 0.8243], ["Ta", 0.8303, 0.4957, 0.5784], ["Ta", 0.6073, 0.6594, 0.718], ["N", 0.2028, 0.1958, 0.6067], ["O", 0.198, 0.6241, 0.7551], ["N", 0.136, 0.5894, 0.9733], ["Ta", 0.1485, 0.7722, 0.742], ["O", 0.4592, 0.4607, 0.8953], ["O", 0.558, 0.6054, 0.9539], ["N", 0.5399, 0.5373, 0.6792], ["O", 0.5112, 0.1754, 0.6001], ["O", 0.5758, 0.4255, 0.7554], ["Ta", 0.3524, 0.4037, 0.8565], ["O", 0.4467, 0.0302, 0.8702], ["O", 0.4448, 0.8355, 0.9289], ["Ta", 0.8889, 0.664, 0.7033], ["O", 0.0698, 0.3895, 0.926], ["Ta", 0.3858, 0.7434, 0.5262], ["Ta", 0.9978, 0.6629, 0.5362], ["Ta", 0.1905, 0.0888, 0.6629], ["Ta", 0.1002, 0.0012, 0.8805], ["Sr", 0.9232, 0.2017, 0.8147], ["O", 0.2079, 0.6562, 0.623], ["O", 0.9946, 0.7727, 0.728], ["O", 0.019, 0.215, 0.5503], ["Sr", 0.9679, 0.9557, 0.6129], ["O", 0.225, 0.8229, 0.5135], ["O", 0.4296, 0.8272, 0.4799], ["N", 0.1732, 0.3471, 0.5188], ["N", 0.0583, 0.6318, 0.4842], ["O", 0.348, 0.4458, 0.7331], ["O", 0.7461, 0.5639, 0.6928], ["Ta", 0.671, 0.9208, 0.5966], ["O", 0.9705, 0.6527, 0.654], ["O", 0.8747, 0.6361, 0.8233], ["O", 0.3483, 0.812, 0.5771], ["O", 0.1969, 0.8751, 0.7841], ["N", 0.2416, 0.9241, 0.8685], ["O", 0.3356, 0.0059, 0.9479], ["N", 0.9346, 0.3609, 0.4775], ["Ta", 0.2096, 0.9084, 0.5639], ["Ta", 0.2506, 0.3337, 0.6336], ["Ta", 0.4873, 0.9993, 0.9229], ["O", 0.303, 0.4193, 0.5872], ["O", 0.8513, 0.9255, 0.9578], ["O", 0.0718, 0.0286, 0.8232], ["Ta", 0.269, 0.8477, 0.9315], ["O", 0.752, 0.149, 0.9568], ["O", 0.5735, 0.9933, 0.5594], ["Ta", 0.2143, 0.7844, 0.8405], ["O", 0.7585, 0.4195, 0.8011], ["O", 0.5631, 0.907, 0.6379], ["N", 0.1354, 0.4369, 0.6534], ["O", 0.6532, 0.5361, 0.8621], ["Ta", 0.6033, 0.4998, 0.9152], ["O", 0.6441, 0.9477, 0.9181], ["O", 0.133, 0.9349, 0.9388], ["O", 0.8427, 0.4571, 0.6343], ["O", 0.815, 0.0799, 0.8805], ["O", 0.9675, 0.8931, 0.8832], ["O", 0.2129, 0.2396, 0.6844], ["O", 0.791, 0.7831, 0.8818], ["O", 0.4607, 0.5158, 0.8192], ["O", 0.751, 0.1187, 0.4871], ["N", 0.932, 0.5412, 0.7386], ["Ta", 0.6841, 0.704, 0.5251], ["O", 0.6272, 0.3445, 0.9316], ["Ta", 0.473, 0.1485, 0.8303], ["N", 0.3139, 0.6004, 0.5143], ["Ta", 0.193, 0.2802, 0.9299], ["O", 0.6676, 0.6354, 0.7767], ["Ta", 0.6783, 0.4733, 0.6498], ["O", 0.2035, 0.034, 0.7232], ["O", 0.0403, 0.076, 0.6637], ["O", 0.6713, 0.5194, 0.594], ["O", 0.4059, 0.3226, 0.6597], ["N", 0.0151, 0.5197, 0.5695], ["Ta", 0.9037, 0.4317, 0.9235], ["Ta", 0.6204, 0.5088, 0.8036], ["O", 0.4621, 0.6351, 0.7504], ["Ta", 0.4515, 0.1119, 0.5461], ["O", 0.2023, 0.9482, 0.6238], ["Ta", 0.1888, 0.0651, 0.7788], ["O", 0.1617, 0.1305, 0.4836], ["O", 0.5007, 0.0988, 0.4933], ["O", 0.7747, 0.2001, 0.7552], ["O", 0.8062, 0.994, 0.5667], ["Ta", 0.4976, 0.1738, 0.6564], ["N", 0.8386, 0.3207, 0.8909], ["O", 0.0005, 0.3964, 0.8044], ["Ta", 0.0886, 0.5668, 0.6252], ["Ta", 0.8946, 0.5006, 0.7918], ["O", 0.1103, 0.1962, 0.773]]}, "definitions": "The barrier for holes is the channel's valence edge less the insulator's, and that for electrons is the insulator's conduction edge less the channel's. By our own rule, the glass's valence edge passes over one filled level for every 20 anions, which in oxides usually puts it 0.2 to 0.7 eV under the highest, and with nitrogen can put it further. Its conduction edge passes over up to as many empty levels that are spread over fewer than ten atoms.", "run_times": ["r²SCAN and HSE06 on the channel's crystal in our DFT code (8 atoms): 28 s on 16 vCPUs (AMD EPYC).", "melt, quench and vibrations of the glass with PET-MAD, 6 runs (94 atoms): 1,046 to 1,447 s each on 4 vCPUs (Intel Xeon).", "r²SCAN relaxation of the glass in our DFT code, 6 runs (94 atoms): 222 to 1,419 s each on 16 vCPUs (Intel Xeon).", "levels of the glass in our DFT code, once with HSE06 and twice with dielectric-dependent PBE0, 6 runs (94 atoms): 174 to 689 s each on 16 vCPUs (AMD EPYC, Intel Xeon).", "melt and quench of the insulator on the channel with PET-MAD, 10 runs (234 atoms): 717 to 6,913 s each on 16 vCPUs (AMD EPYC, Intel Xeon).", "r²SCAN relaxation of the stack in our DFT code, 10 runs (234 atoms): 227 to 833 s each on 16 vCPUs (AMD EPYC, Intel Xeon)."]}